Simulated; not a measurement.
{"formula": "TlTi2F7", "space_group": "Cmmm", "property": "band gap", "method": {"name": "HSE06, without phonons or spin–orbit coupling, but for the values that name the coupling", "program": "dft", "known_error": "In our tests on 44 magnetic insulators of 3d metals, HSE06 missed the measured gap, mostly an edge of absorption, by 0.7 eV on average, and was usually too wide."}, "notes": ["Whether the gap is direct is judged in the zone of the magnetic cell, which is twice as large as the crystal's primitive cell and folds its bands.", "Excitations within a partly filled d shell can absorb light far below this gap.", "That is with the moments along c, and is only an estimate, since a magnet's band edges may be other states in the two methods.", "The remaining notes are on the crystal's structure and ground state.", "r²SCAN+U can choose the wrong magnetic order, or give one to a crystal that really has none.", "A U can give moments to a compound with one d electron that really has none, as it does the metal SrVO₃, and VO₂, whose ions really pair."], "values": {"band_gap_eV": 3.16, "gap_type": "direct", "least_direct_gap_eV": 3.16, "band_gap_with_spin_orbit_eV": 3.16, "sizes_of_the_largest_moments_within_atomic_spheres_μB": {"Ti": 0.73}}, "structure": {"cell": {"a": 6.331, "b": 10.829, "c": 4.022}, "sites": [["Tl", "2a", 0, 0, 0], ["Ti", "4j", 0, 0.3115, 0.5], ["F", "2c", 0.5, 0, 0.5], ["F", "4i", 0, 0.3052, 0], ["F", "8q", 0.1931, 0.1491, 0.5]], "relaxed_in": "r²SCAN+U (U = 1.4 eV on Ti)", "starting_structure": "a calculated one from the Alexandria database"}, "ground_state": {"method": "r²SCAN+U", "program": "dft", "energy_above_hull_meV_per_atom": 16, "band_gap_eV": 1.91, "band_gap_with_spin_orbit_eV": 1.91, "magnetic_order": "antiferromagnetic"}, "notes_on_the_results": {"notes": ["Spin–orbit coupling doesn't change the gap in r²SCAN+U on this structure, and so is taken not to change HSE06's."]}, "run_times": {"this_property": ["HSE06 single point with band energies (20 atoms, 36 k-points, bands at 5 k-points, spin-polarised): 40 s on 16 vCPUs (Intel Xeon)."]}}